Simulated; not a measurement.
{"material": "amorphous SiO₂/largely crystalline HfO₂ with an oxide layer of 75% Sc and 25% Ti", "family": "dipole layers between amorphous silica and largely crystalline hafnia", "design": {"dopant": "Ti", "codopant": "Sc", "share": 75}, "added_cations_1e14_per_cm2": {"Sc": 5.44, "Ti": 1.81}, "method": "Learned potentials made this structure. NEP89 quenched the two films, and PET-MAD relaxed them, and then, with every mass set to 25 u, melted the middle of the stack at 5000 K, held it at 3200 K for 4.5 ps, cooled it to 1400 K in 9 ps and then to 100 K, and relaxed it. r²SCAN at 500 eV (PAW, Γ point, dipole correction) then relaxed it for up to 12 steps, towards 0.12 eV/Å. Atoms tagged 0 stayed where the potentials put them, and those tagged 2 moved as one body. The undoped stacks' and crystalline oxides' values were calculated beforehand in the DFT code, with the same PAW files. A threshold shift is the vacuum step of a blank, which is the same stack with a layer of HfO₂, less this stack's.", "check_against_measurements": "This method missed its check: for six elements, differences between mean shifts were 0.32 V off, where 0.25 was allowed and predicting no change gives 0.44. That supports a large change's direction, and not its size. The other quantities are unchecked. Measured with Sc alone, in other stacks: −0.05 V for a whole film of its oxide, with fixed charge taken out (Adachi et al., ECS Transactions 11(4), 157, 2007). Measured with Ti alone, in other stacks: about +0.25 V for 1 nm of its oxide (Maeng et al., Applied Physics Letters 96, 082905, 2010).", "limits": "There is no silicon channel, gate metal or fixed charge, and the layer was put at the interface by hand. The potentials have no explicit long-range electrostatics. PET-MAD's energies favour large dipoles more than r²SCAN's do, so it probably exaggerates differences between layers. The slab's free faces can set its gap. The melt's height is fixed by an assumed volume for each oxide, which the added thickness mostly repeats.", "note": "This is one small glass. Its step scatters from glass to glass by 0.6 to 1.2 V, depending on the layer, so only the mean of many is a prediction. A state's shares are as the DFT code divides it among the atoms, and another division would give other shares.", "zero_of_the_shifts": "The blank only adds HfO₂ to HfO₂, which should shift nothing, yet its vacuum step lies 0.26 ± 0.05 V from that of the stack with no layer, for an unknown cause. So the zero of these shifts is unsure by about that much, and those from the blank were mostly more negative than the measured ones. This layer's mean shift is negative from the blank and positive from the stack with no layer, so the calculation doesn't show which way it moves a threshold.", "threshold_shift_of_all_cells_V": {"mean": -0.134, "standard_error": 0.06, "cells": 128, "mean_from_the_stack_with_no_layer": 0.131}, "r2SCAN": {"vacuum_step_hafnia_less_silica_eV": -1.201, "slab_gap_eV": 3.96, "highest_filled_state_shares": {"O": 0.95, "Si": 0.0, "Hf": 0.02, "Sc": 0.02, "Ti": 0.0}, "lowest_empty_state_shares": {"O": 0.22, "Si": 0.01, "Hf": 0.01, "Sc": 0.06, "Ti": 0.71}, "threshold_shift_V": -0.444, "largest_force_left_eV_per_angstrom": 0.117, "dopants": {"Sc": {"effective_coordination_number": 4.54, "oxygen_bond_angstrom": 2.048, "share_of_its_oxygens_on_Si": 0.41, "share_of_its_oxygens_on_Hf": 0.55}, "Ti": {"effective_coordination_number": 3.92, "oxygen_bond_angstrom": 1.819, "share_of_its_oxygens_on_Si": 0.43, "share_of_its_oxygens_on_Hf": 0.14}}, "Si_O_Si_bridges": 43, "oxygens_on_one_Si": 10, "O_O_bonds": 0}, "structure_from_the_learned_potentials": {"cell_angstrom": [10.5, 10.5, 29.0], "elements": "O O O O O O Si Si Si O O O Si O Si Si Si Si O O O O O Si O O O Si O O Si O O O Si O O O Si O O Si O O O O O Si Si O Si O O O O O Si O O Si O Si O Si Si Si O O Si O O O O Hf Hf O Hf Hf O O Hf O O O Hf O O O O O O O Hf O Hf O O O O O Hf Hf O O O Hf Hf Hf O Hf O Hf O O O Hf O Hf O O O O O Hf O O O O O Hf O O Hf O Hf O O O Hf O O Hf Hf O O O Sc O O O O O Ti O Sc O Sc Ti O Sc Sc O O Sc O", "tags": "110011000000110100011000011101011011011011000001000010111000010101010111122221121222212121222121212221222112111121121212212111122212111111112212111111111111111111111", "positions_angstrom": [[2.062, 4.273, 12.862], [3.298, 5.598, 10.866], [2.245, 6.961, 6.094], [9.739, 0.756, 5.307], [2.76, 0.662, 10.812], [7.019, 8.958, 12.43], [4.377, 3.445, 6.875], [8.325, 4.834, 6.655], [2.793, 5.748, 7.022], [3.972, 4.904, 6.243], [1.731, 2.239, 8.945], [9.006, 8.667, 5.635], [4.052, 0.328, 11.72], [1.495, 7.995, 11.674], [6.05, 4.673, 8.883], [8.02, 9.794, 11.464], [5.438, 9.182, 6.711], [8.047, 7.608, 6.432], [8.058, 1.578, 7.078], [3.286, 3.106, 10.836], [3.927, 7.943, 10.625], [2.16, 9.079, 7.844], [0.265, 2.458, 6.884], [9.608, 6.411, 8.666], [4.755, 3.789, 8.435], [7.059, 4.256, 10.079], [3.361, 7.014, 13.233], [0.472, 9.233, 11.46], [3.973, 8.956, 6.036], [7.44, 6.077, 12.184], [6.451, 1.424, 6.956], [8.824, 3.868, 11.85], [4.696, 4.11, 12.711], [10.213, 9.863, 7.514], [1.29, 2.85, 13.146], [0.91, 2.336, 11.606], [1.187, 9.284, 5.437], [5.539, 6.113, 9.46], [5.16, 2.761, 13.483], [9.506, 5.06, 7.768], [9.196, 5.968, 10.173], [3.332, 4.35, 11.862], [5.422, 9.258, 8.354], [1.712, 4.614, 7.494], [3.032, 2.526, 6.761], [6.487, 8.022, 6.305], [5.645, 2.652, 6.243], [4.031, 6.557, 9.785], [9.346, 2.083, 6.218], [3.34, 6.514, 8.334], [2.411, 8.58, 6.308], [6.914, 4.845, 7.502], [8.441, 0.611, 12.313], [8.411, 7.38, 8.041], [0.582, 9.667, 9.908], [3.606, 1.492, 18.154], [2.084, 2.092, 10.5], [0.404, 7.352, 8.438], [8.251, 6.157, 5.718], [1.647, 2.975, 7.516], [6.047, 0.08, 6.152], [3.085, 8.039, 12.028], [5.942, 1.275, 8.488], [8.118, 5.072, 11.076], [10.173, 9.781, 5.893], [6.039, 10.38, 9.351], [8.738, 3.546, 5.734], [5.219, 10.475, 10.706], [0.667, 8.96, 8.458], [7.537, 10.024, 9.932], [3.494, 9.558, 12.594], [4.72, 1.409, 12.724], [0.868, 6.435, 18.962], [2.032, 4.389, 22.161], [9.029, 4.382, 22.167], [0.28, 0.247, 21.869], [0.285, 6.972, 23.262], [7.46, 8.473, 19.286], [5.693, 1.789, 19.653], [7.283, 5.498, 21.882], [8.25, 1.086, 16.969], [7.283, 0.249, 21.876], [5.534, 5.828, 23.693], [0.264, 2.969, 21.678], [3.781, 1.719, 23.262], [5.868, 7.214, 18.78], [2.03, 0.579, 23.679], [3.706, 4.035, 17.756], [5.528, 3.017, 23.646], [2.076, 9.11, 19.925], [2.04, 8.272, 23.625], [3.799, 8.221, 21.673], [0.276, 1.72, 23.261], [0.393, 3.897, 17.819], [3.79, 6.974, 23.261], [8.904, 7.61, 18.229], [9.036, 8.269, 23.639], [7.236, 9.972, 17.935], [2.036, 5.832, 23.685], [2.023, 3.019, 23.628], [5.535, 9.634, 22.157], [0.164, 8.141, 19.466], [9.032, 0.574, 23.687], [3.784, 0.249, 21.867], [5.54, 8.27, 23.637], [7.279, 3.198, 19.558], [5.368, 0.342, 18.346], [5.534, 4.383, 22.17], [3.881, 9.43, 18.038], [3.872, 3.037, 19.542], [0.557, 9.073, 17.718], [5.126, 5.586, 17.778], [5.526, 0.574, 23.684], [1.003, 1.221, 19.156], [2.037, 3.847, 19.99], [7.279, 1.72, 23.269], [6.316, 1.577, 16.864], [9.031, 9.633, 22.16], [8.865, 0.348, 15.297], [9.038, 5.827, 23.691], [3.789, 2.97, 21.68], [3.48, 6.407, 16.448], [3.787, 5.496, 21.877], [2.003, 10.454, 18.072], [5.783, 7.536, 14.493], [5.415, 4.33, 20.018], [0.33, 6.065, 16.25], [9.022, 3.017, 23.644], [7.277, 2.967, 21.684], [2.033, 9.638, 22.153], [5.823, 5.29, 15.91], [0.281, 5.495, 21.876], [3.96, 8.095, 19.557], [1.889, 0.737, 16.252], [0.136, 2.952, 19.509], [8.755, 1.97, 18.743], [3.391, 9.0, 15.224], [9.069, 9.366, 20.112], [1.935, 5.427, 17.603], [5.572, 9.498, 19.997], [0.279, 8.22, 21.676], [7.287, 6.974, 23.268], [6.518, 3.48, 15.92], [7.289, 8.218, 21.678], [3.446, 6.325, 18.931], [8.982, 4.156, 20.097], [10.383, 4.111, 15.863], [0.653, 10.222, 12.723], [4.676, 2.766, 15.046], [8.613, 7.822, 14.576], [6.693, 4.128, 17.893], [2.246, 1.816, 13.953], [4.0, 7.396, 14.946], [9.374, 8.823, 11.615], [1.977, 10.204, 14.468], [10.404, 3.065, 13.979], [9.459, 9.619, 13.909], [7.205, 7.431, 13.445], [8.503, 3.022, 16.019], [8.642, 2.455, 13.093], [2.939, 2.477, 16.058], [0.46, 9.001, 15.015], [6.765, 2.9, 13.804], [9.987, 7.815, 16.334], [1.854, 4.011, 15.833]]}, "structure_after_r2SCAN": {"cell_angstrom": [10.5, 10.5, 29.0], "elements": "O O O O O O Si Si Si O O O Si O Si Si Si Si O O O O O Si O O O Si O O Si O O O Si O O O Si O O Si O O O O O Si Si O Si O O O O O Si O O Si O Si O Si Si Si O O Si O O O O Hf Hf O Hf Hf O O Hf O O O Hf O O O O O O O Hf O Hf O O O O O Hf Hf O O O Hf Hf Hf O Hf O Hf O O O Hf O Hf O O O O O Hf O O O O O Hf O O Hf O Hf O O O Hf O O Hf Hf O O O Sc O O O O O Ti O Sc O Sc Ti O Sc Sc O O Sc O", "tags": "110011000000110100011000011101011011011011000001000010111000010101010111122221121222212121222121212221222112111121121212212111122212111111112212111111111111111111111", "positions_angstrom": [[2.079, 4.223, 12.816], [3.291, 5.57, 10.815], [2.245, 6.961, 6.094], [9.739, 0.756, 5.307], [2.813, 0.619, 10.74], [7.06, 8.881, 12.355], [4.377, 3.445, 6.875], [8.325, 4.834, 6.655], [2.793, 5.748, 7.022], [3.972, 4.904, 6.243], [1.731, 2.239, 8.945], [9.006, 8.667, 5.635], [4.081, 0.294, 11.681], [1.516, 7.991, 11.615], [6.05, 4.673, 8.883], [8.041, 9.735, 11.383], [5.438, 9.182, 6.711], [8.047, 7.608, 6.432], [8.058, 1.578, 7.078], [3.314, 3.073, 10.805], [3.958, 7.93, 10.601], [2.16, 9.079, 7.844], [0.265, 2.458, 6.884], [9.608, 6.411, 8.666], [4.755, 3.789, 8.435], [7.056, 4.226, 10.065], [3.361, 6.964, 13.153], [0.488, 9.222, 11.412], [3.973, 8.956, 6.036], [7.438, 5.984, 12.178], [6.451, 1.424, 6.956], [8.876, 3.804, 11.789], [4.725, 4.111, 12.643], [10.213, 9.863, 7.514], [1.33, 2.788, 13.096], [0.944, 2.269, 11.568], [1.187, 9.284, 5.437], [5.558, 6.115, 9.454], [5.184, 2.75, 13.393], [9.506, 5.06, 7.768], [9.186, 5.955, 10.166], [3.345, 4.328, 11.816], [5.422, 9.258, 8.354], [1.712, 4.614, 7.494], [3.032, 2.526, 6.761], [6.487, 8.022, 6.305], [5.645, 2.652, 6.243], [4.046, 6.545, 9.77], [9.346, 2.083, 6.218], [3.34, 6.514, 8.334], [2.411, 8.58, 6.308], [6.914, 4.845, 7.502], [8.452, 0.556, 12.218], [8.411, 7.38, 8.041], [0.602, 9.701, 9.881], [3.599, 1.37, 18.021], [2.123, 2.052, 10.475], [0.404, 7.352, 8.438], [8.251, 6.157, 5.718], [1.647, 2.975, 7.516], [6.047, 0.08, 6.152], [3.099, 8.027, 11.985], [5.942, 1.275, 8.488], [8.135, 5.015, 11.055], [10.173, 9.781, 5.893], [6.06, 10.372, 9.333], [8.738, 3.546, 5.734], [5.282, 10.426, 10.712], [0.667, 8.96, 8.458], [7.57, 9.985, 9.852], [3.511, 9.535, 12.565], [4.725, 1.403, 12.655], [0.853, 6.322, 18.834], [2.017, 4.247, 22.01], [9.014, 4.24, 22.016], [0.266, 0.105, 21.718], [0.271, 6.83, 23.111], [7.449, 8.358, 19.128], [5.695, 1.656, 19.499], [7.269, 5.356, 21.731], [8.235, 0.979, 16.826], [7.269, 0.106, 21.725], [5.52, 5.686, 23.542], [0.25, 2.827, 21.527], [3.767, 1.577, 23.111], [5.862, 7.094, 18.653], [2.016, 0.437, 23.528], [3.729, 3.913, 17.616], [5.514, 2.875, 23.495], [2.068, 8.987, 19.781], [2.026, 8.13, 23.474], [3.785, 8.079, 21.523], [0.262, 1.578, 23.11], [0.395, 3.778, 17.691], [3.776, 6.832, 23.11], [8.892, 7.485, 18.088], [9.021, 8.127, 23.488], [7.233, 9.86, 17.774], [2.022, 5.69, 23.534], [2.009, 2.877, 23.477], [5.521, 9.492, 22.006], [0.155, 8.023, 19.326], [9.017, 0.432, 23.536], [3.77, 0.106, 21.716], [5.526, 8.128, 23.486], [7.272, 3.062, 19.417], [5.365, 0.23, 18.184], [5.52, 4.241, 22.019], [3.876, 9.313, 17.893], [3.869, 2.913, 19.396], [0.551, 8.962, 17.58], [5.134, 5.487, 17.636], [5.512, 0.432, 23.534], [1.009, 1.107, 19.028], [2.034, 3.739, 19.833], [7.265, 1.578, 23.118], [6.311, 1.485, 16.72], [9.016, 9.491, 22.009], [8.884, 0.289, 15.155], [9.024, 5.685, 23.54], [3.775, 2.828, 21.53], [3.497, 6.275, 16.321], [3.773, 5.354, 21.726], [1.999, 10.335, 17.942], [5.755, 7.563, 14.44], [5.407, 4.188, 19.884], [0.358, 5.968, 16.137], [9.008, 2.875, 23.494], [7.263, 2.825, 21.533], [2.019, 9.496, 22.003], [5.926, 5.259, 15.794], [0.267, 5.353, 21.725], [3.957, 7.986, 19.411], [1.845, 0.669, 16.152], [0.13, 2.831, 19.37], [8.75, 1.845, 18.595], [3.332, 8.913, 15.171], [9.05, 9.239, 19.964], [1.936, 5.308, 17.492], [5.564, 9.384, 19.841], [0.265, 8.078, 21.525], [7.273, 6.832, 23.117], [6.548, 3.414, 15.803], [7.275, 8.076, 21.528], [3.45, 6.218, 18.784], [8.967, 4.027, 19.948], [10.386, 4.026, 15.753], [0.645, 10.204, 12.672], [4.698, 2.752, 14.952], [8.584, 7.734, 14.496], [6.678, 4.009, 17.773], [2.292, 1.749, 13.876], [3.982, 7.331, 14.871], [9.403, 8.771, 11.532], [1.951, 10.14, 14.396], [10.438, 2.98, 13.908], [9.443, 9.516, 13.81], [7.171, 7.365, 13.393], [8.516, 2.927, 15.882], [8.676, 2.38, 13.031], [2.957, 2.391, 15.963], [0.446, 8.89, 14.892], [6.792, 2.852, 13.68], [9.981, 7.7, 16.214], [1.861, 3.915, 15.729]]}, "run_times": ["melt and quench of 2 cells with the learned potential PET-MAD, 64 runs (165 atoms): 2,443 to 5,454 s each on 4 vCPUs (AMD EPYC, Intel Xeon).", "r²SCAN relaxation, 128 runs (165 atoms): 82 to 1,142 s each on 16 vCPUs (AMD EPYC, Intel Xeon).", "HSE06 single point, 4 runs (165 atoms): 401 to 666 s each on 16 vCPUs (AMD EPYC)."]}